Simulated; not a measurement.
{"material": "amorphous SiO₂/largely crystalline HfO₂ with an oxide layer of 75% Al and 25% Lu", "family": "dipole layers between amorphous silica and largely crystalline hafnia", "design": {"dopant": "Al", "codopant": "Lu", "share": 25}, "added_cations_1e14_per_cm2": {"Al": 5.44, "Lu": 1.81}, "method": "Learned potentials made this structure. NEP89 quenched the two films, and PET-MAD relaxed them, and then, with every mass set to 25 u, melted the middle of the stack at 5000 K, held it at 3200 K for 4.5 ps, cooled it to 1400 K in 9 ps and then to 100 K, and relaxed it. r²SCAN at 500 eV (PAW, Γ point, dipole correction) then relaxed it for up to 12 steps, towards 0.12 eV/Å. Atoms tagged 0 stayed where the potentials put them, and those tagged 2 moved as one body. The undoped stacks' and crystalline oxides' values were calculated beforehand in the DFT code, with the same PAW files. A threshold shift is the vacuum step of a blank, which is the same stack with a layer of HfO₂, less this stack's.", "check_against_measurements": "This method missed its check: for six elements, differences between mean shifts were 0.32 V off, where 0.25 was allowed and predicting no change gives 0.44. That supports a large change's direction, and not its size. The other quantities are unchecked. Measured with Al alone, in other stacks: +40 mV for each 10¹⁴/cm² (Suarez-Segovia et al., IEEE Electron Device Letters), and +0.12 V for 0.56 nm of its oxide (Zheng et al., IEEE Transactions on Electron Devices, 2022). No measured shift was compared for Lu.", "limits": "There is no silicon channel, gate metal or fixed charge, and the layer was put at the interface by hand. The potentials have no explicit long-range electrostatics. PET-MAD's energies favour large dipoles more than r²SCAN's do, so it probably exaggerates differences between layers. The slab's free faces can set its gap. The melt's height is fixed by an assumed volume for each oxide, which the added thickness mostly repeats.", "note": "This is one small glass. Its step scatters from glass to glass by 0.6 to 1.2 V, depending on the layer, so only the mean of many is a prediction. A state's shares are as the DFT code divides it among the atoms, and another division would give other shares.", "zero_of_the_shifts": "The blank only adds HfO₂ to HfO₂, which should shift nothing, yet its vacuum step lies 0.26 ± 0.05 V from that of the stack with no layer, for an unknown cause. So the zero of these shifts is unsure by about that much, and those from the blank were mostly more negative than the measured ones. This layer's mean shift is negative from the blank and positive from the stack with no layer, so the calculation doesn't show which way it moves a threshold.", "threshold_shift_of_all_cells_V": {"mean": -0.041, "standard_error": 0.077, "cells": 127, "mean_from_the_stack_with_no_layer": 0.223}, "r2SCAN": {"vacuum_step_hafnia_less_silica_eV": -1.446, "slab_gap_eV": 4.269, "highest_filled_state_shares": {"O": 0.95, "Si": 0.0, "Hf": 0.02, "Lu": 0.0, "Al": 0.03}, "lowest_empty_state_shares": {"O": 0.39, "Si": 0.0, "Hf": 0.61, "Lu": 0.0, "Al": 0.01}, "threshold_shift_V": -0.231, "largest_force_left_eV_per_angstrom": 0.072, "dopants": {"Al": {"effective_coordination_number": 3.77, "oxygen_bond_angstrom": 1.764, "share_of_its_oxygens_on_Si": 0.5, "share_of_its_oxygens_on_Hf": 0.55}, "Lu": {"effective_coordination_number": 5.32, "oxygen_bond_angstrom": 2.254, "share_of_its_oxygens_on_Si": 0.18, "share_of_its_oxygens_on_Hf": 0.82}}, "Si_O_Si_bridges": 42, "oxygens_on_one_Si": 12, "O_O_bonds": 0}, "structure_from_the_learned_potentials": {"cell_angstrom": [10.5, 10.5, 29.0], "elements": "O O O O Si O O Si Si Si O O Si O O O O Si Si O O O O O Si Si O Si O O O O O Si Si Si O Si Si Si Si O O O O O O Si O O O O O O O O O O Si Si Si O O Si O O Si O O O Si O O O Hf O O Hf O O O Hf O O Hf O Hf Hf O O O O Hf Hf Hf O O O Hf Hf O O O O O O O Hf Hf Hf Hf O O Hf Hf O O O O Hf O O Hf Hf O Hf O Hf O O O Hf O O O O O O Hf O O O O O Lu O O O Al O O Lu Al O O Al O O O O O Al Al Al", "tags": "01001011111001110110111010011010100000000111001001101010000100000110111021211212122221222112111221122222221111111222111112112112121212122222121111111111111111111111", "positions_angstrom": [[6.782, 2.084, 7.704], [9.137, 8.286, 10.994], [2.41, 1.189, 8.502], [6.141, 0.869, 5.465], [1.732, 7.535, 13.765], [6.708, 7.78, 6.733], [6.191, 4.314, 11.801], [9.772, 2.228, 11.26], [10.43, 4.861, 9.974], [7.28, 3.32, 12.499], [2.405, 3.728, 12.237], [4.824, 8.987, 5.586], [7.979, 6.825, 7.151], [4.453, 2.231, 12.504], [4.711, 5.948, 10.258], [0.377, 4.818, 13.172], [10.348, 5.186, 8.386], [2.844, 0.268, 9.852], [7.886, 7.848, 10.008], [9.706, 1.882, 8.107], [2.512, 1.397, 10.981], [8.888, 7.128, 13.387], [0.076, 3.268, 10.295], [5.014, 4.557, 7.902], [5.764, 10.14, 10.91], [10.426, 5.354, 6.771], [1.465, 5.712, 6.319], [1.645, 5.137, 12.139], [2.032, 9.394, 9.592], [2.702, 5.34, 8.597], [9.305, 5.387, 10.993], [10.083, 3.88, 6.214], [1.267, 5.551, 10.651], [9.359, 0.531, 8.941], [7.016, 2.098, 6.092], [4.957, 0.007, 6.193], [5.346, 5.989, 5.643], [6.513, 0.741, 8.561], [1.21, 9.049, 8.225], [5.143, 7.518, 6.253], [9.977, 2.309, 6.56], [6.654, 8.926, 10.243], [0.631, 8.411, 12.908], [8.217, 2.715, 11.352], [9.336, 6.486, 6.276], [7.905, 10.429, 8.58], [4.214, 10.069, 10.427], [2.366, 6.455, 7.47], [0.948, 1.643, 6.226], [6.017, 10.27, 12.484], [6.186, 1.025, 10.108], [7.331, 5.355, 7.34], [8.126, 4.366, 13.46], [8.602, 1.874, 5.752], [3.901, 3.507, 10.076], [1.222, 7.476, 8.015], [6.362, 3.542, 5.691], [3.753, 7.246, 7.116], [2.174, 0.802, 6.906], [5.92, 5.887, 11.346], [5.979, 4.816, 6.621], [10.334, 9.829, 8.5], [5.356, 10.391, 7.79], [4.13, 4.898, 9.218], [1.809, 9.721, 6.877], [7.172, 6.49, 10.532], [3.392, 2.708, 11.39], [3.577, 0.885, 6.085], [9.655, 0.806, 10.499], [5.517, 6.794, 12.581], [9.475, 8.466, 12.589], [8.545, 7.534, 8.471], [7.559, 5.727, 21.709], [7.448, 7.799, 17.324], [2.307, 6.846, 22.006], [2.325, 6.98, 19.874], [0.797, 7.114, 17.662], [9.309, 1.594, 22.007], [0.523, 1.774, 17.797], [7.557, 8.253, 21.517], [3.632, 7.246, 17.622], [4.057, 4.262, 23.106], [4.049, 3.006, 21.522], [5.808, 8.219, 23.468], [2.307, 1.597, 22.007], [2.331, 4.223, 19.7], [5.809, 6.845, 22.0], [4.057, 9.511, 23.103], [2.31, 5.412, 23.535], [0.328, 4.632, 18.173], [8.676, 9.712, 13.215], [0.554, 8.252, 21.519], [7.539, 8.224, 19.212], [4.123, 1.799, 14.433], [3.956, 2.874, 19.329], [5.811, 5.41, 23.529], [0.556, 3.003, 21.524], [10.497, 9.791, 18.407], [9.098, 0.852, 18.213], [5.808, 1.595, 22.005], [9.308, 2.967, 23.477], [2.305, 8.219, 23.475], [5.808, 0.159, 23.532], [2.309, 0.161, 23.533], [4.057, 0.48, 21.713], [7.557, 3.003, 21.521], [5.806, 7.375, 19.822], [0.143, 5.195, 16.245], [2.428, 5.594, 18.244], [0.626, 3.071, 19.415], [4.024, 8.254, 19.334], [7.862, 1.929, 17.061], [8.718, 5.323, 16.126], [0.557, 9.508, 23.104], [7.558, 9.507, 23.102], [9.308, 0.158, 23.534], [4.241, 4.453, 18.009], [4.82, 9.53, 17.965], [2.271, 2.274, 14.543], [7.78, 8.352, 15.488], [9.298, 7.388, 19.807], [7.558, 0.478, 21.715], [0.628, 8.205, 19.426], [4.093, 8.811, 16.139], [9.307, 8.216, 23.472], [2.015, 0.425, 18.05], [4.506, 5.401, 14.911], [7.559, 4.261, 23.102], [3.623, 1.589, 17.756], [9.307, 5.41, 23.531], [2.397, 6.368, 12.838], [0.558, 4.259, 23.108], [5.606, 1.821, 19.569], [5.807, 2.97, 23.473], [9.426, 1.897, 19.839], [0.558, 0.476, 21.714], [0.56, 5.725, 21.715], [2.306, 2.97, 23.479], [9.31, 6.844, 22.002], [4.049, 8.255, 21.519], [10.29, 3.397, 15.325], [4.057, 5.729, 21.714], [5.629, 7.906, 15.184], [2.368, 9.494, 19.428], [8.128, 3.412, 15.489], [7.143, 10.211, 15.307], [9.609, 8.896, 15.914], [2.196, 1.71, 19.848], [7.274, 0.242, 13.609], [5.035, 2.906, 15.797], [7.087, 2.102, 13.646], [5.804, 0.95, 17.487], [0.79, 2.967, 13.908], [3.19, 8.089, 14.31], [7.573, 10.174, 18.761], [0.661, 8.35, 16.36], [2.279, 4.783, 16.383], [10.4, 2.082, 12.725], [4.467, 0.155, 15.493], [0.943, 7.021, 15.113], [2.05, 9.469, 16.535], [4.07, 4.385, 16.191], [4.697, 6.858, 14.075], [9.22, 5.519, 12.716]]}, "structure_after_r2SCAN": {"cell_angstrom": [10.5, 10.5, 29.0], "elements": "O O O O Si O O Si Si Si O O Si O O O O Si Si O O O O O Si Si O Si O O O O O Si Si Si O Si Si Si Si O O O O O O Si O O O O O O O O O O Si Si Si O O Si O O Si O O O Si O O O Hf O O Hf O O O Hf O O Hf O Hf Hf O O O O Hf Hf Hf O O O Hf Hf O O O O O O O Hf Hf Hf Hf O O Hf Hf O O O O Hf O O Hf Hf O Hf O Hf O O O Hf O O O O O O Hf O O O O O Lu O O O Al O O Lu Al O O Al O O O O O Al Al Al", "tags": "01001011111001110110111010011010100000000111001001101010000100000110111021211212122221222112111221122222221111111222111112112112121212122222121111111111111111111111", "positions_angstrom": [[6.782, 2.084, 7.704], [9.069, 8.484, 10.868], [2.41, 1.189, 8.502], [6.141, 0.869, 5.465], [1.722, 7.895, 13.516], [6.708, 7.78, 6.733], [6.086, 4.456, 11.725], [9.719, 2.346, 11.21], [10.44, 4.942, 9.963], [7.249, 3.509, 12.348], [2.429, 3.934, 12.195], [4.824, 8.987, 5.586], [7.979, 6.825, 7.151], [4.332, 2.307, 12.493], [4.659, 6.032, 10.195], [0.366, 5.057, 13.168], [10.348, 5.186, 8.386], [2.783, 0.321, 9.879], [7.83, 7.944, 9.942], [9.706, 1.882, 8.107], [2.392, 1.49, 10.968], [8.9, 7.4, 13.244], [0.097, 3.356, 10.293], [5.014, 4.557, 7.902], [5.72, 10.204, 10.903], [10.426, 5.354, 6.771], [1.465, 5.712, 6.319], [1.65, 5.33, 12.114], [2.019, 9.418, 9.599], [2.702, 5.34, 8.597], [9.309, 5.521, 10.93], [10.083, 3.88, 6.214], [1.254, 5.676, 10.616], [9.359, 0.531, 8.941], [7.016, 2.098, 6.092], [4.957, 0.007, 6.193], [5.346, 5.989, 5.643], [6.513, 0.741, 8.561], [1.21, 9.049, 8.225], [5.143, 7.518, 6.253], [9.977, 2.309, 6.56], [6.547, 8.969, 10.183], [0.607, 8.736, 12.661], [8.17, 2.878, 11.202], [9.336, 6.486, 6.276], [7.905, 10.429, 8.58], [4.153, 10.179, 10.488], [2.366, 6.455, 7.47], [0.948, 1.643, 6.226], [6.011, 10.36, 12.458], [6.169, 1.067, 10.089], [7.331, 5.355, 7.34], [8.065, 4.62, 13.264], [8.602, 1.874, 5.752], [3.898, 3.512, 10.052], [1.222, 7.476, 8.015], [6.362, 3.542, 5.691], [3.753, 7.246, 7.116], [2.174, 0.802, 6.906], [5.875, 6.032, 11.264], [5.979, 4.816, 6.621], [10.334, 9.829, 8.5], [5.356, 10.391, 7.79], [4.13, 4.898, 9.218], [1.809, 9.721, 6.877], [7.16, 6.564, 10.466], [3.293, 2.795, 11.362], [3.577, 0.885, 6.085], [9.635, 0.894, 10.494], [5.514, 7.034, 12.434], [9.437, 8.751, 12.438], [8.545, 7.534, 8.471], [7.326, 6.316, 21.419], [7.33, 8.173, 17.154], [2.074, 7.435, 21.715], [2.108, 7.517, 19.598], [0.674, 7.621, 17.41], [9.076, 2.184, 21.716], [0.315, 2.308, 17.513], [7.324, 8.842, 21.226], [3.469, 7.734, 17.353], [3.824, 4.852, 22.815], [3.816, 3.595, 21.232], [5.575, 8.808, 23.178], [2.074, 2.186, 21.717], [2.11, 4.745, 19.415], [5.577, 7.434, 21.71], [3.824, 10.101, 22.813], [2.077, 6.001, 23.245], [0.111, 5.165, 17.875], [8.652, 10.001, 13.057], [0.322, 8.842, 21.229], [7.311, 8.752, 18.979], [3.922, 2.214, 14.417], [3.738, 3.389, 19.057], [5.578, 6.0, 23.239], [0.323, 3.592, 21.234], [10.314, 10.333, 18.11], [8.918, 1.381, 17.936], [5.576, 2.184, 21.715], [9.076, 3.557, 23.187], [2.072, 8.808, 23.185], [5.575, 0.748, 23.242], [2.076, 0.75, 23.243], [3.824, 1.069, 21.423], [7.324, 3.592, 21.231], [5.583, 7.874, 19.57], [-0.014, 5.655, 15.929], [2.222, 6.118, 17.981], [0.404, 3.609, 19.124], [3.815, 8.764, 19.076], [7.635, 2.457, 16.855], [8.564, 5.951, 15.731], [0.325, 10.097, 22.814], [7.326, 10.096, 22.812], [9.076, 0.747, 23.243], [4.065, 4.976, 17.788], [4.73, 9.969, 17.752], [2.03, 2.578, 14.589], [7.738, 8.609, 15.314], [9.089, 7.945, 19.536], [7.326, 1.067, 21.425], [0.413, 8.745, 19.13], [4.033, 9.237, 15.917], [9.074, 8.805, 23.181], [1.81, 0.952, 17.734], [4.39, 5.855, 14.73], [7.327, 4.85, 22.812], [3.45, 2.082, 17.481], [9.074, 5.999, 23.241], [2.368, 6.637, 12.708], [0.326, 4.849, 22.818], [5.384, 2.346, 19.357], [5.574, 3.56, 23.183], [9.204, 2.443, 19.55], [0.326, 1.066, 21.424], [0.327, 6.314, 21.425], [2.074, 3.559, 23.188], [9.077, 7.433, 21.712], [3.816, 8.844, 21.229], [9.984, 3.793, 15.251], [3.824, 6.318, 21.424], [5.551, 8.306, 14.985], [2.177, 10.024, 19.097], [7.793, 3.987, 15.35], [7.147, 10.495, 15.209], [9.549, 9.204, 15.657], [1.968, 2.246, 19.546], [7.234, 0.507, 13.524], [4.952, 3.418, 15.613], [7.035, 2.352, 13.517], [5.679, 1.405, 17.324], [0.538, 3.215, 13.942], [3.161, 8.516, 14.026], [7.392, 10.696, 18.494], [0.63, 8.784, 16.059], [2.113, 5.219, 16.138], [10.262, 2.292, 12.718], [4.47, 0.598, 15.359], [0.943, 7.43, 14.879], [1.963, 9.958, 16.234], [3.921, 4.865, 16.0], [4.634, 7.28, 13.866], [9.204, 5.776, 12.619]]}, "run_times": ["melt and quench of 2 cells with the learned potential PET-MAD, 64 runs (164 atoms): 2,126 to 6,002 s each on 4 vCPUs (AMD EPYC, Intel Xeon).", "r²SCAN relaxation, 128 runs (164 atoms): 113 to 1,000 s each on 16 vCPUs (AMD EPYC, Intel Xeon).", "HSE06 single point, 4 runs (164 atoms): 379 to 558 s each on 16 vCPUs (AMD EPYC)."]}